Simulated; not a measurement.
{"formula": "SrIrZn", "space_group": "Imma", "property": "Mössbauer parameters", "of": {"nucleus": "193Ir"}, "method": {"name": "r²SCAN", "program": "dft", "known_error": "These runs use's own PAW data, which differ from the ground state's."}, "notes": ["Spin–orbit coupling is left out, which can move the gradients at and beside Ir. In our tests it moved some heavy elements' by next to nothing, and Bi's in Bi₂Se₃ by over half.", "The line was fitted to shifts from −2.26 to +0.26 mm/s, so one outside that range may be further off."], "structure": {"cell": {"a": 5.465, "b": 5.742, "c": 7.447}, "sites": [["Sr", "4e", 0, 0.25, 0.6344], ["Ir", "4a", 0, 0, 0], ["Zn", "4c", 0.25, 0.25, 0.25]], "relaxed_in": "r²SCAN", "starting_structure": "a calculated one from the Alexandria database"}, "values": {"sites": {"Ir": {"isomer_shift_mm_per_s": 0.36, "quadrupole_splitting_mm_per_s": -3.98, "Vzz_1e21_V_per_m2": -25.7, "asymmetry": 0.14, "Vzz_axis": "at 48° to its shortest bond (to Zn)"}}}, "ground_state": {"method": "r²SCAN", "program": "dft", "energy_above_hull_meV_per_atom": 76, "magnetic_order": "none"}, "notes_on_the_results": {"notes": ["The parameters are for atoms at rest. Velocities are for the γ ray of 73 keV. The splitting has the sign of eQVzz, for the ground level's tabulated quadrupole moment Q of +751 mb (Stone, IAEA, INDC(NDS)-0833, 2021).", "By Löwdin's projections in the DFT code, Ir's d orbitals hold 8.32 electrons, and dxy + dx²−y² − (dxz + dyz)/2 − dz² is +0.16, with z along the axis of Vzz. These counts move charge from anions to cations, so they compare only between sites with like neighbours, and to about 0.03 electron. A positive imbalance makes Vzz more positive, but uneven p orbitals, which aren't counted, often outweigh it.", "The isomer shift is against Ir metal, from the density at the nucleus by a straight line that is fitted to the measured shifts of 7 sites. So few sites make the known error itself unsure, and five of them are complex ions, which we calculated in salts of our own choice.", "The remaining notes are on the crystal's structure and ground state.", "Spin–orbit coupling takes the ground state's density of states at the Fermi level from 0.56 to 0.67 per eV per atom."]}, "run_times": {"this_property": ["r²SCAN single point with electric field gradients (6 atoms, 15×15×15 k-mesh): 58 s on 4 vCPUs (Intel Xeon).", "r²SCAN single point with electric field gradients on a coarser k-mesh as a check (6 atoms, 1,536 k-points): 21 s on 4 vCPUs (Intel Xeon).", "r²SCAN single point (6 atoms, 9×9×9 k-mesh): 18 s on 4 vCPUs (AMD EPYC).", "Together these used 6.5 vCPU-minutes."]}}